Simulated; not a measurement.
{"formula": "Zr2Rh5InB2", "space_group": "P4/mbm", "property": "plasma frequency and Fermi velocity", "method": {"name": "r²SCAN", "program": "The DFT code and BoltzTraP2 26.3.1", "known_error": "In our tests on 28 metals, its plasma frequencies missed the measured ones by 13% in the median and were mostly too high, most of all in the magnets Fe and FeSn, at 1.7 and 2.6 times the measured."}, "notes": ["BoltzTraP2 interpolated the bands from 518 irreducible k-points. The sums over the Fermi surface are at 300 K, without spin–orbit coupling. The plasma frequency is Drude's, unscreened. All electrons are taken to have one mean free path λ, which isn't calculated. Correlations that make electrons heavier are left out."], "caution": "Some of these results are doubtful; see the notes after them.", "values": {"plasma_frequency_eV": 3.9, "rms_fermi_velocity_1e5_m_per_s": 4.48, "resistivity_times_mean_free_path_1e-16_ohm_m2": 15.8, "lowest_plasma_frequency_eV": 1.86, "highest_plasma_frequency_eV": 6.21, "resistivity_times_mean_free_path_along_best_axis_1e-16_ohm_m2": 6.56, "resistivity_times_mean_free_path_along_worst_axis_1e-16_ohm_m2": 54.3}, "structure": {"cell": {"a": 9.333, "c": 3.23}, "sites": [["Zr", "4g", 0.1754, 0.6754, 0], ["Rh", "2c", 0, 0.5, 0.5], ["Rh", "8j", 0.0715, 0.2241, 0.5], ["In", "2a", 0, 0, 0], ["B", "4g", 0.378, 0.878, 0]], "relaxed_in": "r²SCAN", "starting_structure": "a calculated one from the Alexandria database"}, "ground_state": {"method": "r²SCAN", "program": "dft", "energy_above_hull_meV_per_atom": 30, "magnetic_order": "none"}, "notes_on_the_results": {"notes": ["The plasma frequency is 1.86 eV in the ab plane and 6.21 along c, with a root mean square of 3.90. On their own k-mesh, these sums have 0.41 states per eV and atom at the Fermi level.", "The resistivity times λ is 54.3 × 10⁻¹⁶ Ω m² in the ab plane and 6.56 along c, with a harmonic mean of 15.8.", "Its free electrons move almost only along one direction. Such a metal often opens a gap by a Peierls distortion, which needs a larger cell or less symmetry than the relaxation allows."]}, "run_times": {"this_property": ["r²SCAN single point with band energies, 7 runs (20 atoms, 144 k-points): from 18 s (bands at 90 k-points) to 90 s (bands at 320 k-points) on 16 vCPUs (Intel Xeon), summing to 6.1 min.", "BoltzTraP2, band interpolation and Boltzmann transport, 4 runs (20 atoms, 10 bands): from 3 s (40 irreducible k-points) to 4 s (518 irreducible k-points) on 4 vCPUs (AMD EPYC), summing to 13 s.", "Together these used 98 vCPU-minutes."]}}